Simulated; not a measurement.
{"formula": "Rb2Cu2TiS4", "space_group": "P4_2/mcm", "property": "band gap under pressure", "method": {"name": "r²SCAN, from cells of slightly less and more volume with the shape and atoms relaxed, at 0 K", "program": "dft", "known_error": "In our tests of r²SCAN on nine mostly stiff crystals without moments, the gap's dE/d ln V was on average 1.0 eV from the measured one and its dE/dP 7 meV per GPa, though a soft crystal's error per GPa can be many times that."}, "notes": ["The remaining notes are on the crystal's structure and ground state.", "r²SCAN puts Cu's and Ag's filled d levels too high, so such a compound's gap is typically 0.6 to 1.1 eV too narrow, and can close."], "caution": "Some of these results are doubtful; see the notes after them.", "structure": {"cell": {"a": 5.591, "c": 13.294}, "sites": [["Rb", "4i", 0.2611, 0.2611, 0], ["Cu", "4e", 0, 0.5, 0.25], ["Ti", "2b", 0, 0, 0.25], ["S", "8o", 0.2387, 0.2387, 0.3454]], "relaxed_in": "r²SCAN", "starting_structure": "a measured one from the Crystallography Open Database"}, "values": {"gap_slope_with_pressure_meV_per_GPa": -10.1, "gap_slope_with_log_volume_eV": 0.37, "least_direct_gap_slope_with_log_volume_eV": 1.19, "hydrostatic_bulk_modulus_GPa": 36.3}, "ground_state": {"method": "r²SCAN", "program": "dft", "energy_above_hull_meV_per_atom": 0, "band_gap_eV": 1.85, "magnetic_order": "none"}, "notes_on_the_results": {"notes": ["With 2% less and more volume (steps of 0.02 in ln V), and the shape and atoms relaxed, the pressure changes by +0.76 and −0.69 GPa, which is a bulk modulus of 36.3 GPa. Each 1% of volume changes a by 0.27% and c by 0.46%.", "The r²SCAN gap changes by −8 meV when squeezed and by +7 meV when stretched, so dE/d ln V is 0.37 eV and dE/dP is −10.1 meV per GPa.", "The least direct gap changes by −25 meV when squeezed and by +23 meV when stretched, so its dE/d ln V is 1.19 eV and its dE/dP is −32.7 meV per GPa.", "A slope of under 1 eV in the volume is within the method's error, so even its sign is unsure."]}, "run_times": {"this_property": ["r²SCAN relaxation in a fixed cell, 5 runs (18 atoms, 100 k-points): from 8 s (1 step) to 18 s (3 steps) on 16 vCPUs (AMD EPYC), summing to 68 s.", "r²SCAN single point with band energies, 2 runs (18 atoms, 32 k-points, bands at 17 k-points): 23 s each on 4 vCPUs (AMD EPYC).", "r²SCAN single point with band energies (18 atoms, 32 k-points, bands at 48 k-points): 13 s on 16 vCPUs (AMD EPYC).", "Together these used 25 vCPU-minutes."]}}